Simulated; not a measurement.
{"formula": "HfSn", "space_group": "P2_13", "property": "phonon-limited electrical resistivity", "method": {"name": "Harmonic phonons and their coupling to the electrons by linear response in PBEsol, with spin–orbit coupling, and then the Boltzmann equation, whose result our own script scales to the converged plasma energy", "program": "dft", "known_error": "In our tests on 16 heavy metals it gave 0.6 to 1.3 times the measured resistivities, and typically 0.85 times."}, "notes": ["The mesh of phonons stands for a supercell 17 Å wide. The electrons' smearing of 0.4 eV, with which the phonons were calculated, can hide a weak charge-density wave. For the sums over the Fermi surface, the phonons and their coupling were interpolated onto a much denser mesh.", "Spin fluctuations are left out, and if they are strong here they would add to the resistivity.", "In our tests on 19 superconductors, which were without spin–orbit coupling, λ in PBEsol missed the value inferred from experiment by a factor of 1.4 on average.", "It's in PBEsol since we don't run r²SCAN's linear response with spin–orbit coupling."], "caution": "Some of these results are doubtful; see the notes after them.", "structure": {"cell": {"a": 5.643}, "sites": [["Hf", "4a", 0.107, 0.107, 0.107], ["Sn", "4a", 0.4066, 0.4066, 0.4066]], "relaxed_in": "r²SCAN", "starting_structure": "a measured one from the Crystallography Open Database"}, "values": {"resistivity_300K_microohm_cm": 130, "resistivity_rise_300K_percent_per_K": 0.34, "resistivity_77K_microohm_cm": 28, "resistivity_of_8nm_wire_along_best_of_three_axes_300K_microohm_cm": 140, "current_weighted_mean_free_path_300K_nm": 1.4, "drude_lifetime_300K_fs": 4.0, "electronic_thermal_conductivity_by_wiedemann_franz_300K_W_per_m_K": 5.8, "plasma_energy_eV": 3.1, "root_mean_square_fermi_speed_1e6_m_per_s": 0.29, "states_of_both_spins_at_fermi_level_per_eV_per_atom": 0.93, "electron_phonon_coupling_lambda": 1.12, "transport_electron_phonon_coupling": 1.08, "phonon_energy_below_which_half_of_the_transport_coupling_lies_meV": 7.8, "phonon_energy_below_which_half_of_the_resistivity_at_77K_lies_meV": 7.1}, "ground_state": {"method": "r²SCAN", "program": "dft", "energy_above_hull_meV_per_atom": 98, "magnetic_order": "none"}, "notes_on_the_results": {"notes": ["The values aren't for the structure given, but for the one to which it relaxes again in PBEsol without spin–orbit coupling, where its volume is 2.5% smaller.", "The density of states is averaged over much less than 0.1 eV, and a mean over that range differs from it.", "In μΩ cm, the resistivity is 1207 times the transport coupling, λ_tr, over the square of the plasma energy in eV, times 0.99 for how fully 300 K excites the phonons, and times 0.94 for the rest: the current favours the states that scatter least, and the bands change within kT of the Fermi level. The rise with temperature and the value at 77 K are by Ziman's formula, which at 77 K lay 10 to 80% above the full Boltzmann equation in our tests.", "The mean free path is so short that a real crystal's resistivity would begin to saturate, below the value given. The wire is a square one along an edge of the cubic cell, whose walls scatter every electron diffusely. Wires in other directions may differ: in our two tests on cubic metals, they gave up to 7% more in NiAl, and about twice as much in ReO₃.", "The mean free path isn't scaled to the converged plasma energy, and its convergence with the mesh for the Fermi surface wasn't checked. With an eighth of the points on the mesh for the Fermi surface, the resistivity comes out 2% higher, and the wire's differs by 2%. The full mesh's density of states is within 3% of the converged one. There were 2 runs, in which the phonons' mesh, the k-points and the Fermi surface's mesh stood for supercells of the following widths. At 11, 34 and 90 Å, some phonons came out imaginary between the calculated wavevectors. The run at 17, 34 and 101 Å gave this result. Since another run had very soft or imaginary phonons, the crystal may be nearly unstable, and the result is rougher than usual."]}, "run_times": {"this_property": ["PBEsol single point, 2 runs (8 atoms): 6 s (54 k-points) and 17 s (500 k-points) on 4 vCPUs (AMD EPYC).", "PBEsol relaxation (8 atoms, 250 k-points, 5 steps): 14 s on 4 vCPUs (AMD EPYC).", "PBEsol+SOC DFPT electron–phonon coupling with its ground state, Boltzmann resistivity and Eliashberg equations, completed despite an imaginary phonon (8 atoms, 6×6×6 k-mesh, 2×2×2 q-mesh, 16×16×16 fine k- and q-mesh): 26 min on 60 vCPUs (Intel Xeon).", "PBEsol+SOC DFPT electron–phonon coupling with its ground state, Boltzmann resistivity and Eliashberg equations (8 atoms, 6×6×6 k-mesh, 3×3×3 q-mesh, 18×18×18 fine k- and q-mesh): 19 min on 60 vCPUs (AMD EPYC).", "Together these used 46 vCPU-hours."]}}